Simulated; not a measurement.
{"series": "A free film of a compound in the phase monoclinic (P2₁/c) with (-111) faces, 5 layers of cations thick, at its crystal's own lattice, with 1 × (HF taken up) on each face of the cell", "what_changes": "the compound", "about": "These values are gathered from the members' own records, and the series may have further members that aren't given here. A pair of members is compared in the methods that have both. The methods disagree on it if two put it in opposite orders, each by more than any stated margin, and it's otherwise too close to tell if one is within that margin. Signs are counted likewise. A percentage is null where the mean size is within the margin. Agreement between methods doesn't show that they're right.", "quantities": [{"quantity": "the mean surface energy of its two faces, against free HF at 0 K, in J/m²", "methods_and_checks": ["Single points, in VASP unless another code is named, on r²SCAN+rVV10 structures that the learned potential PET-MAD searched, at 0 K with static nuclei. One-shot HSE06 is HSE06's energy and levels on r²SCAN+rVV10's orbitals, without self-consistency. It hasn't been checked against measurements. A search with twice the effort, from another seed, found a lower form, by over 0.02 J/m², in 3 of 34 films with an ending or moved ions that keep their phase. The largest gain was 0.09 J/m², or 8% of their mean surface energy. The records give the forms so found, but a film with no such start may have missed as much."], "members": [{"member": "HfO2", "r²SCAN+rVV10": 0.682, "r²SCAN": 0.496, "PBEsol": 0.475, "LDA": 0.57, "one-shot HSE06": 0.454}, {"member": "ZrO2", "r²SCAN+rVV10": 0.599, "r²SCAN": 0.432, "PBEsol": 0.437, "LDA": 0.522, "one-shot HSE06": 0.422}, {"member": "Hf0.5Zr0.5O2", "r²SCAN+rVV10": 0.637, "r²SCAN": 0.461, "PBEsol": 0.454, "LDA": 0.542, "one-shot HSE06": 0.437}], "agreement": {"margin": 0.02, "all methods": {"on_each_member's_sign": {"agree": 3, "disagree": 0}, "on_each_pair's_order": {"agree": 1, "disagree": 0, "too_close_to_tell": 2}}, "r²SCAN against r²SCAN+rVV10": {"on_each_member's_sign": {"agree": 3, "disagree": 0}, "on_each_pair's_order": {"agree": 3, "disagree": 0}, "mean_difference": -0.176, "mean_absolute_difference_as_percent_of_the_mean_size": 27.6, "mean_absolute_difference_in_changes_between_members_as_percent_of_their_mean_size": 22.9}, "PBEsol against r²SCAN+rVV10": {"on_each_member's_sign": {"agree": 3, "disagree": 0}, "on_each_pair's_order": {"agree": 2, "disagree": 0, "too_close_to_tell": 1}, "mean_difference": -0.184, "mean_absolute_difference_as_percent_of_the_mean_size": 28.8, "mean_absolute_difference_in_changes_between_members_as_percent_of_their_mean_size": 54.2}, "LDA against r²SCAN+rVV10": {"on_each_member's_sign": {"agree": 3, "disagree": 0}, "on_each_pair's_order": {"agree": 2, "disagree": 0, "too_close_to_tell": 1}, "mean_difference": -0.0947, "mean_absolute_difference_as_percent_of_the_mean_size": 14.8, "mean_absolute_difference_in_changes_between_members_as_percent_of_their_mean_size": 42.2}, "one-shot HSE06 against r²SCAN+rVV10": {"on_each_member's_sign": {"agree": 3, "disagree": 0}, "on_each_pair's_order": {"agree": 1, "disagree": 0, "too_close_to_tell": 2}, "mean_difference": -0.202, "mean_absolute_difference_as_percent_of_the_mean_size": 31.5, "mean_absolute_difference_in_changes_between_members_as_percent_of_their_mean_size": 61.4}}}, {"quantity": "the film's energy over the compound's usual crystal, against free HF at 0 K, in meV per cation", "methods_and_checks": ["Single points, in VASP unless another code is named, on r²SCAN+rVV10 structures that the learned potential PET-MAD searched, at 0 K with static nuclei. One-shot HSE06 is HSE06's energy and levels on r²SCAN+rVV10's orbitals, without self-consistency. It hasn't been checked against measurements. A search with twice the effort, from another seed, found a lower form, by over 0.02 J/m², in 3 of 34 films with an ending or moved ions that keep their phase. The largest gain was 0.09 J/m², or 8% of their mean surface energy. The records give the forms so found, but a film with no such start may have missed as much."], "members": [{"member": "HfO2", "r²SCAN+rVV10": 185.3, "r²SCAN": 134.8, "PBEsol": 129.2, "LDA": 154.9, "one-shot HSE06": 123.3}, {"member": "ZrO2", "r²SCAN+rVV10": 165.8, "r²SCAN": 119.6, "PBEsol": 121.0, "LDA": 144.5, "one-shot HSE06": 116.9}, {"member": "Hf0.5Zr0.5O2", "r²SCAN+rVV10": 174.8, "r²SCAN": 126.6, "PBEsol": 124.7, "LDA": 148.9, "one-shot HSE06": 119.8}], "agreement": {"margin": 3.0, "all methods": {"on_each_member's_sign": {"agree": 3, "disagree": 0}, "on_each_pair's_order": {"agree": 2, "disagree": 0, "too_close_to_tell": 1}}, "r²SCAN against r²SCAN+rVV10": {"on_each_member's_sign": {"agree": 3, "disagree": 0}, "on_each_pair's_order": {"agree": 3, "disagree": 0}, "mean_difference": -48.3, "mean_absolute_difference_as_percent_of_the_mean_size": 27.6, "mean_absolute_difference_in_changes_between_members_as_percent_of_their_mean_size": 22.1}, "PBEsol against r²SCAN+rVV10": {"on_each_member's_sign": {"agree": 3, "disagree": 0}, "on_each_pair's_order": {"agree": 3, "disagree": 0}, "mean_difference": -50.3, "mean_absolute_difference_as_percent_of_the_mean_size": 28.7, "mean_absolute_difference_in_changes_between_members_as_percent_of_their_mean_size": 57.9}, "LDA against r²SCAN+rVV10": {"on_each_member's_sign": {"agree": 3, "disagree": 0}, "on_each_pair's_order": {"agree": 3, "disagree": 0}, "mean_difference": -25.9, "mean_absolute_difference_as_percent_of_the_mean_size": 14.8, "mean_absolute_difference_in_changes_between_members_as_percent_of_their_mean_size": 46.7}, "one-shot HSE06 against r²SCAN+rVV10": {"on_each_member's_sign": {"agree": 3, "disagree": 0}, "on_each_pair's_order": {"agree": 2, "disagree": 0, "too_close_to_tell": 1}, "mean_difference": -55.3, "mean_absolute_difference_as_percent_of_the_mean_size": 31.5, "mean_absolute_difference_in_changes_between_members_as_percent_of_their_mean_size": 67.2}}}, {"quantity": "the film's gap, in eV", "methods_and_checks": ["Single points, in VASP unless another code is named, on r²SCAN+rVV10 structures that the learned potential PET-MAD searched, at 0 K with static nuclei. One-shot HSE06 is HSE06's energy and levels on r²SCAN+rVV10's orbitals, without self-consistency. The crystals' ionisation energies in HSE06, one-shot or self-consistent, against 9 from photoemission on oxides and GaN: 7% off on average (our mark is 10%), and 3 are too large in size; the changes between them are 71% off (mark 50%), and 24 of 27 go the right way. This missed our marks. A search with twice the effort, from another seed, found a lower form, by over 0.02 J/m², in 3 of 34 films with an ending or moved ions that keep their phase. The largest gain was 0.09 J/m², or 8% of their mean surface energy. The records give the forms so found, but a film with no such start may have missed as much. With hydrogen on the faces, the levels depend on which of several nearly tied arrangements is lowest. In 33 of our first 94 watered films with several forms, those within 0.1 eV of each other differed by over 0.5 eV in the vacuum's step, and by up to 1.9 eV, or 30% of an ionisation energy. One-shot gaps are wider than self-consistent ones by 10% in TiO2, 32% in CeO2, and within 5% of them in our other compounds that had both."], "members": [{"member": "HfO2", "r²SCAN+rVV10": 4.71, "one-shot HSE06": 5.91}, {"member": "ZrO2", "r²SCAN+rVV10": 4.29, "one-shot HSE06": 5.47}, {"member": "Hf0.5Zr0.5O2", "r²SCAN+rVV10": 4.42, "one-shot HSE06": 5.61}], "agreement": {"margin": 0.05, "one-shot HSE06 against r²SCAN+rVV10": {"on_each_member's_sign": {"agree": 3, "disagree": 0}, "on_each_pair's_order": {"agree": 3, "disagree": 0}, "mean_difference": 1.19, "mean_absolute_difference_as_percent_of_the_mean_size": 26.6, "mean_absolute_difference_in_changes_between_members_as_percent_of_their_mean_size": 4.8}}}, {"quantity": "the crystal's ionisation energy through the film's faces, as their mean, in eV", "methods_and_checks": ["Single points, in VASP unless another code is named, on r²SCAN+rVV10 structures that the learned potential PET-MAD searched, at 0 K with static nuclei. One-shot HSE06 is HSE06's energy and levels on r²SCAN+rVV10's orbitals, without self-consistency. The crystals' ionisation energies in HSE06, one-shot or self-consistent, against 9 from photoemission on oxides and GaN: 7% off on average (our mark is 10%), and 3 are too large in size; the changes between them are 71% off (mark 50%), and 24 of 27 go the right way. This missed our marks. A search with twice the effort, from another seed, found a lower form, by over 0.02 J/m², in 3 of 34 films with an ending or moved ions that keep their phase. The largest gain was 0.09 J/m², or 8% of their mean surface energy. The records give the forms so found, but a film with no such start may have missed as much. With hydrogen on the faces, the levels depend on which of several nearly tied arrangements is lowest. In 33 of our first 94 watered films with several forms, those within 0.1 eV of each other differed by over 0.5 eV in the vacuum's step, and by up to 1.9 eV, or 30% of an ionisation energy. One-shot gaps are wider than self-consistent ones by 10% in TiO2, 32% in CeO2, and within 5% of them in our other compounds that had both."], "members": [{"member": "HfO2", "r²SCAN+rVV10": 6.88, "one-shot HSE06": 7.62}, {"member": "ZrO2", "r²SCAN+rVV10": 6.75, "one-shot HSE06": 7.48}, {"member": "Hf0.5Zr0.5O2", "r²SCAN+rVV10": 6.79, "one-shot HSE06": 7.52}], "agreement": {"margin": 0.05, "one-shot HSE06 against r²SCAN+rVV10": {"on_each_member's_sign": {"agree": 3, "disagree": 0}, "on_each_pair's_order": {"agree": 2, "disagree": 0, "too_close_to_tell": 1}, "mean_difference": 0.733, "mean_absolute_difference_as_percent_of_the_mean_size": 10.8, "mean_absolute_difference_in_changes_between_members_as_percent_of_their_mean_size": 7.7}}}, {"quantity": "the energy of the change from the bare film, against free HF at 0 K, in eV for each (HF taken up)", "methods_and_checks": ["Single points, in VASP unless another code is named, on r²SCAN+rVV10 structures that the learned potential PET-MAD searched, at 0 K with static nuclei. One-shot HSE06 is HSE06's energy and levels on r²SCAN+rVV10's orbitals, without self-consistency. It hasn't been checked against measurements. A search with twice the effort, from another seed, found a lower form, by over 0.02 J/m², in 3 of 34 films with an ending or moved ions that keep their phase. The largest gain was 0.09 J/m², or 8% of their mean surface energy. The records give the forms so found, but a film with no such start may have missed as much."], "members": [{"member": "HfO2", "r²SCAN+rVV10": -2.238, "r²SCAN": -2.085, "PBEsol": -1.912, "LDA": -2.248, "one-shot HSE06": -1.84}, {"member": "ZrO2", "r²SCAN+rVV10": -2.116, "r²SCAN": -1.962, "PBEsol": -1.788, "LDA": -2.138, "one-shot HSE06": -1.722}, {"member": "Hf0.5Zr0.5O2", "r²SCAN+rVV10": -2.173, "r²SCAN": -2.017, "PBEsol": -1.845, "LDA": -2.193, "one-shot HSE06": -1.772}], "agreement": {"margin": 0.03, "all methods": {"on_each_member's_sign": {"agree": 3, "disagree": 0}, "on_each_pair's_order": {"agree": 3, "disagree": 0}}, "r²SCAN against r²SCAN+rVV10": {"on_each_member's_sign": {"agree": 3, "disagree": 0}, "on_each_pair's_order": {"agree": 3, "disagree": 0}, "mean_difference": 0.154, "mean_absolute_difference_as_percent_of_the_mean_size": 7.1, "mean_absolute_difference_in_changes_between_members_as_percent_of_their_mean_size": 2.5}, "PBEsol against r²SCAN+rVV10": {"on_each_member's_sign": {"agree": 3, "disagree": 0}, "on_each_pair's_order": {"agree": 3, "disagree": 0}, "mean_difference": 0.327, "mean_absolute_difference_as_percent_of_the_mean_size": 15.0, "mean_absolute_difference_in_changes_between_members_as_percent_of_their_mean_size": 1.6}, "LDA against r²SCAN+rVV10": {"on_each_member's_sign": {"agree": 3, "disagree": 0}, "on_each_pair's_order": {"agree": 3, "disagree": 0}, "mean_difference": -0.0173, "mean_absolute_difference_as_percent_of_the_mean_size": 0.8, "mean_absolute_difference_in_changes_between_members_as_percent_of_their_mean_size": 9.8}, "one-shot HSE06 against r²SCAN+rVV10": {"on_each_member's_sign": {"agree": 3, "disagree": 0}, "on_each_pair's_order": {"agree": 3, "disagree": 0}, "mean_difference": 0.398, "mean_absolute_difference_as_percent_of_the_mean_size": 18.3, "mean_absolute_difference_in_changes_between_members_as_percent_of_their_mean_size": 5.7}}}, {"quantity": "the mean surface stress, in N/m", "methods_and_checks": ["Single points, in VASP unless another code is named, on r²SCAN+rVV10 structures that the learned potential PET-MAD searched, at 0 K with static nuclei. One-shot HSE06 is HSE06's energy and levels on r²SCAN+rVV10's orbitals, without self-consistency. It hasn't been checked against measurements. A search with twice the effort, from another seed, found a lower form, by over 0.02 J/m², in 3 of 34 films with an ending or moved ions that keep their phase. The largest gain was 0.09 J/m², or 8% of their mean surface energy. The records give the forms so found, but a film with no such start may have missed as much."], "members": [{"member": "HfO2", "r²SCAN+rVV10": 3.17}, {"member": "ZrO2", "r²SCAN+rVV10": 3.05}, {"member": "Hf0.5Zr0.5O2", "r²SCAN+rVV10": 3.09}]}]}